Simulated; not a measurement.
{"formula": "Nb3W13", "space_group": "Amm2", "property": "orbital make-up of the electronic states", "method": {"name": "r²SCAN, with Löwdin's projections of the states", "program": "our DFT code", "known_error": "In our tests on 61 crystals, our DFT code and VASP agreed within 0.05 eV on a centre and 1 point on a share nine times in ten, but another choice of orbitals often changes a share by 10 to 60% of itself, and typically moves a centre by 0.1 eV, or by 0.3 for an early metal's d and 0.7 for a metal's p."}, "notes": ["Our DFT code projects the states on free atoms' orbitals, made orthogonal by Löwdin's method, and our own script averages over energy, so counts and shares are approximate.", "A shell's centre is the mean energy of the middle 80% of its filled states, over all its element's atoms, and its marks are the means around their 10% and 90% points. Its count includes its share of the bonds, so a formally empty shell has one too.", "Energies are from the Fermi level, and states are counted down to −17 eV. A shell may have gaps between its marks, so its centre is a mean and needn't be a level. Weight in a distant band can pull a mark far out, and the centre too.", "Densities of states are of both spins, and are converged to about 5%, except beside narrow peaks and in dips. Those at the Fermi level are averaged over about 0.1 eV, so beside a steep edge they take in its tail.", "The rest of the states lies in shells that aren't named, such as most elements' outer s, or in no orbital, as between the atoms. Most metals' empty p shells aren't projected on, so their neighbours' counts and shares take in part of that weight.", "These states are calculated without spin–orbit coupling, which would split W 5d."], "structure": {"cell": {"a": 6.379, "b": 9.028, "c": 9.018}, "sites": [["Nb", "2a", 0, 0, 0], ["Nb", "4c", 0.2509, 0, 0.2523], ["W", "2a", 0, 0, 0.5036], ["W", "2b", 0.5, 0, 0.5037], ["W", "2b", 0.5, 0, 0.9992], ["W", "4c", 0.251, 0, 0.7505], ["W", "4d", 0, 0.2476, 0.7517], ["W", "4e", 0.5, 0.2478, 0.7514], ["W", "8f", 0.251, 0.2489, 0.5014]], "relaxed_in": "r²SCAN", "starting_structure": "a calculated one from the Alexandria database"}, "values": {"filled_shells": {"Nb 4d": {"electrons_per_atom": 4.3, "centre_eV": -2.51, "lower_mark_eV": -4.9, "upper_mark_eV": -0.9}, "W 5d": {"electrons_per_atom": 4.9, "centre_eV": -2.84, "lower_mark_eV": -5.0, "upper_mark_eV": -1.1}}, "states_at_the_fermi_level_per_eV_per_atom": 0.38, "mean_states_per_eV_per_atom_in_ranges_from_the_fermi_level": {"−1.5 to 0 eV": 0.77, "−0.3 to 0 eV": 0.35, "0 to 0.3 eV": 0.36, "0 to 1.5 eV": 0.54}, "shares_at_the_fermi_level_percent": {"W 5d": 62, "Nb 4d": 16, "the rest": 21}, "states_at_the_fermi_level_per_eV_per_atom_of_its_element": {"Nb 4d": 0.33, "W 5d": 0.29}}, "ground_state": {"method": "r²SCAN", "program": "our DFT code", "energy_above_hull_meV_per_atom": 11, "magnetic_order": "none"}, "notes_on_the_results": {"notes": ["Within 1.5 eV of the Fermi level the density of states, per eV and atom and averaged over about 0.1 eV, is highest (1.53) at the lower end of that range. Within 1.5 eV of the Fermi level it is lowest (0.34) at −0.15 eV."]}, "run_times": {"this_property": ["Our DFT code, r²SCAN single point with density of states (16 atoms, 6×6×6 k-mesh, 11×11×11 k-mesh for the density of states): 82 s on 16 vCPUs (AMD EPYC)."]}}